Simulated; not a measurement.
{"subject": "A step of wet etching: the Mo–O bond of MoO₂(OH)–OMoO₂OH, attacked in water by NH₃, with 3 further water molecules", "context": "The cluster is a free molecule that stands for one site of MoO₃, as on the metal in an oxidising bath, with no lattice to hold it. A metal starts with at most four neighbours here, fewer than it has in many solids, and so may react far more easily than its film. Its levels include its uptake of water, which is taken to be fast, so they aren't like for like with a nonmetal's. It can take up only the case's own few waters, which it shares with any second metal, so it may still have too few. The etchant is met in ammonia and the SC-1 clean. Clusters and etchants are crossed systematically, so this needn't be a workable etch, and one step's rate isn't a film's etch rate.", "cluster_smiles": "[O]=[Mo](=[O])([OH])[O:2][Mo:1](=[O])(=[O])[OH]", "etchant_smiles": "[NH3:3]", "numbered_atoms": "1 is the centre, 2 leaves it, and 3 or an atom like it attacks. Protons on N, O, S and halogens are free to move, so the names are of the starting forms.", "total_charge": 0, "method": {"search": "A learned potential (OrbMol-v2), with a correction for the solvent that we fitted to DFT, searched at random for the complexes, intermediates and saddles, with protons passing directly or by way of the other molecules. It kept only paths on which the named etchant breaks the named bond, though a water may bind the centre too, and which leave the cluster's other bonds whole. So an attack by another of the molecules, on another bond or on a capping group may be faster. It also left out structures with a further bridge to a metal, which can be much lower. Most of that search ran on a quicker network that we taught to copy the potential, which then refined the lowest. A second search tried more of the waters on each metal, and other ways of sharing them and their protons, at the minima and saddles of the likelier paths, and a third did so again at those that then seemed to decide the barrier. DFT converged those that seemed clearly lower, and ωB97M-V chose among them. B3LYP-D4 binds each of a metal's ligands about 10 kJ/mol more weakly than ωB97M-V. That, and its liking for H₃O⁺, were then allowed for in choosing those forms, the paths and the side wells. All structures are closed shells, so no path by way of radicals, or of the solid's own electrons and holes, was searched.", "structures_and_vibrations": "B3LYP-D4 in PySCF, in a C-PCM continuum of water with SMD's radii (but at least 2 Å for metals), then converged the lowest candidates, followed each saddle downhill to both its ends by relaxations in short steps, and gave the vibrations, by differences of its forces. Its basis is def2-SVP on H to F, and def2-TZVP on heavier atoms without the main groups' f functions, with diffuse functions on N, chalcogens and halogens. Every structure, vibration and energy here is from DFT or beyond. ", "energies": "Final energies are single points by PySCF, in the def2-TZVPD basis with density fitting, in SMD's continuum of water at 25 °C, with SMD18's radii for Br and I and at least 2 Å for each metal. Elements past Kr have def2's scalar-relativistic core potentials, and there is no other relativity, no spin–orbit coupling and no counterpoise correction. The second continuum is C-PCM, with 1.2 times the van der Waals radii (1.32 Å for H, and at least 2.4 Å for metals) and no surface tensions. The values in a vacuum are on the same structures. There most ions with two or more negative charges don't bind their last electrons, which only the basis holds in. CCSD(T) is a composite estimate of its basis limit in a vacuum, with ωB97M-V's solvation energy added: Hartree–Fock in quadruple zeta, MP2's correlation extrapolated from triple and quadruple zeta (both by PySCF), and Psi4's DLPNO-CCSD(T) less its local MP2 in triple zeta, with its normal cut-offs, but for a tight one on pairs and looser ones on triples. The bases are jun-cc-pV(n+d)Z for H, B to F and Al to Cl, cc-pwCVnZ for the d block, and aug-cc-pwCVnZ less its highest diffuse shell for the heavier p block, with core potentials from Cu on. The d block's outer cores and the heavier p block's d shells are correlated, and other cores are frozen. On 14 small reactions of ours, the local approximation was 0.014 eV (0.6% of their mean size) from canonical CCSD(T) on average, and at most 0.04 eV (3%), and bound every complex a little too weakly.", "charges_and_bond_orders": "Charges, Wiberg's bond orders (both in intrinsic atomic orbitals) and frontier levels are ωB97M-V's in SMD. Atoms are numbered by their lines in that point's own structure, and angles are in degrees.", "free_energies": "A free energy adds to each method's energy the zero-point and thermal terms of a rigid rotor and harmonic oscillator, with Grimme's free-rotor entropy for soft modes, at 1 mol/L. Each state is the lowest arrangement that was found for it, with no symmetry number or entropy of conformers, so values are for one bond. Changes of conformer and of hydrogen bonds, the moves of protons away from an intermediate's centre or within the reactants' and products' complexes, and a metal's uptake of water are all taken to be fast.", "barriers_and_rates": "The barrier is the largest rise in free energy along the path, from the separate reactants, their complex, or any intermediate that is reached before that rise's top. B3LYP-D4, with estimated thermal terms, judges which minima off the path are so reached. But where such a minimum seemed deep enough to raise the barrier, and its way in lay within about 30 kJ/mol of that top, ωB97M-V at 25 °C settles it for all methods. Every method's barrier is along the path that is lowest by ωB97M-V, which needn't be its own lowest. Rates are Eyring's, with no tunnelling or recrossing. The continuum is that of pure water at 25 °C at every temperature, which is a rough stand-in for a hot or concentrated bath, and its own entropy is counted in the energy. Bringing molecules together costs a gas's entropy here, so a barrier from the separate reactants probably grows too fast with temperature, by roughly 15 kJ/mol in 100 K, and these rates give no reliable activation energy."}, "known_errors": "These calculations missed their check against measurements, in every method. On 31 measured rates of molecules in water, ωB97M-V's barriers are 13 kJ/mol (17%) off on average, which is over a hundredfold in rate. It orders 49 of 53 clearly different pairs of molecules' rates rightly, but its differences are about as far off as the measured ones are large. Against 19 etch rates of Si, Ge and their compounds, each taken as one site's barrier, it's 27 kJ/mol (30%) off, and orders only 16 of 21 clear pairs rightly, so it doesn't predict selectivities. Its 22 activation energies are 30 kJ/mol (51%) too low on average. No molecule tested an oxidation, fluoride's attack on Si, or any bond of Si or Ge but Si–O, and nothing tested HfO₂, ZrO₂, a low-k film or any III–V compound but AlN. For metals, ωB97M-V's barriers are 15 kJ/mol (29%) too low on average for eight exchanges on dissolved Al and Ga. Against nine etch rates of metals' oxides they are 44 (54%) too low, and order only 8 of 14 clear pairs rightly. In our own tests, three new searches in place of the one, with an earlier and less thorough way of following them up, moved 102 barriers by 4 kJ/mol (6%) on average, 13 of them by over 10, and by at most 26. Converging and vibrating the structures again in a triple-zeta basis on every atom moved 21 smaller cases' barriers by 1.2 kJ/mol (1.4%) on average, and by at most 4. The forces leave out the grid's response. Adding it, on a finer grid, moved 34 structures' free energies by 0.3 kJ/mol on average (0.4% of a typical barrier), and by at most 3.", "separate_reactants": {"about": "The zero of every level is the cluster alone at 1 mol/L, and the etchant together with its waters at 1 mol/L, each in the continuum. Its metal has taken up no more water there, so the other levels include any that it then binds.", "cluster": {"centre": "Mo6", "centre's_charge": 1.97, "centre's_neighbours": [{"atoms": "Mo6–O5", "group": "O(Mo), which leaves", "length_ang": 1.88, "bond_order": 0.76, "charge": -0.8, "hydrogen_bonds_accepted": 0}, {"atoms": "Mo6–O7", "group": "O", "length_ang": 1.697, "bond_order": 1.72, "charge": -0.62, "hydrogen_bonds_accepted": 0, "angle_from_the_leaving_atom": 110}, {"atoms": "Mo6–O8", "group": "O", "length_ang": 1.695, "bond_order": 1.73, "charge": -0.61, "hydrogen_bonds_accepted": 0, "angle_from_the_leaving_atom": 108}, {"atoms": "Mo6–O9", "group": "OH", "length_ang": 1.867, "bond_order": 0.87, "charge": -0.77, "hydrogen_bonds_accepted": 0, "angle_from_the_leaving_atom": 111}], "highest_filled_eV": -11.493, "lowest_empty_eV": -0.696, "imaginary_modes_counted_as_real_per_cm": ["28i"]}, "etchant_with_its_waters": {"molecules": "NH₃ + 3 H₂O", "highest_filled_eV": -10.594, "imaginary_modes_counted_as_real_per_cm": ["14i"]}}, "mechanism": "binding first: the metal takes a new group, beside its waters or in place of one, and the bond breaks afterwards", "lowest_path_found": [{"point": "the reactants' complex", "molecules": "Mo₂O₇²⁻ + NH₄⁺ + H₃O⁺ + 2 H₂O", "free_energy_at_25_C_kJ_per_mol": {"ωB97M-V": -44.3, "PBE0-D3(BJ)": -69.2, "r²SCAN-D4": -73.3, "LC-ωPBE-D3(BJ)": -51.3, "ωB97M-V in C-PCM": -48.6}, "energy_without_thermal_terms_by_ωB97M-V_kJ_per_mol": -137.8, "centre": "Mo6", "centre's_charge": 1.9, "centre's_neighbours": [{"atoms": "Mo6–O5", "group": "O(Mo), which leaves", "length_ang": 1.891, "bond_order": 0.74, "charge": -0.85, "hydrogen_bonds_accepted": 0}, {"atoms": "Mo6–O7", "group": "O", "length_ang": 1.735, "bond_order": 1.49, "charge": -0.75, "hydrogen_bonds_accepted": 1, "angle_from_the_leaving_atom": 110}, {"atoms": "Mo6–O8", "group": "O", "length_ang": 1.766, "bond_order": 1.3, "charge": -0.79, "hydrogen_bonds_accepted": 2, "angle_from_the_leaving_atom": 109}, {"atoms": "Mo6–O9", "group": "O", "length_ang": 1.724, "bond_order": 1.58, "charge": -0.73, "hydrogen_bonds_accepted": 0, "angle_from_the_leaving_atom": 110}]}, {"point": "saddle 1", "what": "Between the two ends of its descents, Mo6–N10 forms and H15 moves from N10 to O9.", "unstable_mode_per_cm": "192i", "that_mode_mostly_changes": ["N10–H15", "Mo6–N10"], "free_energy_at_25_C_kJ_per_mol": {"ωB97M-V": 11.7, "PBE0-D3(BJ)": 21.7, "r²SCAN-D4": 6.4, "LC-ωPBE-D3(BJ)": 16.2, "ωB97M-V in C-PCM": -12.1}, "energy_without_thermal_terms_by_ωB97M-V_kJ_per_mol": -72.5, "centre": "Mo6", "centre's_charge": 1.91, "centre's_neighbours": [{"atoms": "Mo6–O5", "group": "O(Mo), which leaves", "length_ang": 1.825, "bond_order": 0.95, "charge": -0.8, "hydrogen_bonds_accepted": 0}, {"atoms": "Mo6–O7", "group": "O", "length_ang": 1.71, "bond_order": 1.65, "charge": -0.67, "hydrogen_bonds_accepted": 0, "angle_from_the_leaving_atom": 110}, {"atoms": "Mo6–O8", "group": "O", "length_ang": 1.705, "bond_order": 1.69, "charge": -0.64, "hydrogen_bonds_accepted": 0, "angle_from_the_leaving_atom": 108}, {"atoms": "Mo6–O9", "group": "OH", "length_ang": 1.901, "bond_order": 0.78, "charge": -0.79, "hydrogen_bonds_accepted": 1, "angle_from_the_leaving_atom": 113}, {"atoms": "Mo6–N10", "group": "NH₃", "length_ang": 3.019, "bond_order": 0.06, "charge": -0.86, "hydrogen_bonds_accepted": 1, "angle_from_the_leaving_atom": 76}], "other_changing_bonds": [{"atoms": "N10–H15", "length_ang": 1.983, "bond_order": 0.07}]}, {"point": "intermediate 1", "what": "an intermediate with the bond whole, and a new group other than water on the metal", "molecules": "Mo₂H₇NO₈ + 2 H₂O", "free_energy_at_25_C_kJ_per_mol": {"ωB97M-V": -35.0, "PBE0-D3(BJ)": -34.0, "r²SCAN-D4": -42.0, "LC-ωPBE-D3(BJ)": -35.7, "ωB97M-V in C-PCM": -59.8}, "energy_without_thermal_terms_by_ωB97M-V_kJ_per_mol": -125.7, "centre": "Mo6", "centre's_charge": 1.86, "centre's_neighbours": [{"atoms": "Mo6–O5", "group": "O(Mo), which leaves", "length_ang": 1.883, "bond_order": 0.8, "charge": -0.81, "hydrogen_bonds_accepted": 0}, {"atoms": "Mo6–O7", "group": "O", "length_ang": 1.698, "bond_order": 1.78, "charge": -0.57, "hydrogen_bonds_accepted": 0, "angle_from_the_leaving_atom": 104}, {"atoms": "Mo6–O8", "group": "O", "length_ang": 1.703, "bond_order": 1.76, "charge": -0.58, "hydrogen_bonds_accepted": 0, "angle_from_the_leaving_atom": 103}, {"atoms": "Mo6–O9", "group": "OH₂", "length_ang": 2.318, "bond_order": 0.2, "charge": -0.76, "hydrogen_bonds_accepted": 0, "angle_from_the_leaving_atom": 85}, {"atoms": "Mo6–N10", "group": "NH₃", "length_ang": 2.22, "bond_order": 0.39, "charge": -0.77, "hydrogen_bonds_accepted": 0, "angle_from_the_leaving_atom": 157}, {"atoms": "Mo6–O12", "group": "OH₂", "length_ang": 2.24, "bond_order": 0.25, "charge": -0.77, "hydrogen_bonds_accepted": 0, "angle_from_the_leaving_atom": 87}]}, {"point": "saddle 2", "what": "Between the two ends of its descents, Mo6–O5 breaks.", "unstable_mode_per_cm": "30i", "that_mode_mostly_changes": ["O5–Mo6"], "free_energy_at_25_C_kJ_per_mol": {"ωB97M-V": 9.5, "PBE0-D3(BJ)": 6.8, "r²SCAN-D4": -2.7, "LC-ωPBE-D3(BJ)": 7.4, "ωB97M-V in C-PCM": -4.4}, "energy_without_thermal_terms_by_ωB97M-V_kJ_per_mol": -76.5, "centre": "Mo6", "centre's_charge": 1.89, "centre's_neighbours": [{"atoms": "Mo6–O5", "group": "O(Mo), which leaves", "length_ang": 3.335, "bond_order": 0, "charge": -0.73, "hydrogen_bonds_accepted": 0}, {"atoms": "Mo6–O7", "group": "O", "length_ang": 1.694, "bond_order": 1.79, "charge": -0.57, "hydrogen_bonds_accepted": 0, "angle_from_the_leaving_atom": 174}, {"atoms": "Mo6–O8", "group": "O", "length_ang": 1.704, "bond_order": 1.71, "charge": -0.62, "hydrogen_bonds_accepted": 0, "angle_from_the_leaving_atom": 67}, {"atoms": "Mo6–O9", "group": "OH", "length_ang": 1.87, "bond_order": 0.89, "charge": -0.77, "hydrogen_bonds_accepted": 0, "angle_from_the_leaving_atom": 79}, {"atoms": "Mo6–N10", "group": "NH₃", "length_ang": 2.218, "bond_order": 0.4, "charge": -0.77, "hydrogen_bonds_accepted": 0, "angle_from_the_leaving_atom": 84}, {"atoms": "Mo6–O12", "group": "OH₂", "length_ang": 2.112, "bond_order": 0.37, "charge": -0.74, "hydrogen_bonds_accepted": 0, "angle_from_the_leaving_atom": 73}]}, {"point": "the products' complex", "molecules": "MoH₈NO₅⁺ + MoHO₄⁻ + H₂O", "free_energy_at_25_C_kJ_per_mol": {"ωB97M-V": -12.5, "PBE0-D3(BJ)": -8.7, "r²SCAN-D4": -19.2, "LC-ωPBE-D3(BJ)": -12.4, "ωB97M-V in C-PCM": -33.6}, "energy_without_thermal_terms_by_ωB97M-V_kJ_per_mol": -96.5, "centre": "Mo6", "centre's_charge": 1.86, "centre's_neighbours": [{"atoms": "Mo6–O5", "group": "O(Mo), which leaves", "length_ang": 6.524, "bond_order": 0, "charge": -0.73, "hydrogen_bonds_accepted": 0}, {"atoms": "Mo6–O7", "group": "O", "length_ang": 1.703, "bond_order": 1.75, "charge": -0.59, "hydrogen_bonds_accepted": 0}, {"atoms": "Mo6–O8", "group": "O", "length_ang": 1.704, "bond_order": 1.74, "charge": -0.6, "hydrogen_bonds_accepted": 0}, {"atoms": "Mo6–O9", "group": "OH", "length_ang": 1.862, "bond_order": 0.91, "charge": -0.77, "hydrogen_bonds_accepted": 0}, {"atoms": "Mo6–N10", "group": "NH₃", "length_ang": 2.237, "bond_order": 0.37, "charge": -0.78, "hydrogen_bonds_accepted": 0}, {"atoms": "Mo6–O11", "group": "OH₂", "length_ang": 2.293, "bond_order": 0.21, "charge": -0.75, "hydrogen_bonds_accepted": 0}, {"atoms": "Mo6–O13", "group": "OH₂", "length_ang": 2.278, "bond_order": 0.22, "charge": -0.75, "hydrogen_bonds_accepted": 0}]}], "barrier": {"at_25_C_kJ_per_mol": {"ωB97M-V": 56.0, "PBE0-D3(BJ)": 90.9, "r²SCAN-D4": 79.7, "LC-ωPBE-D3(BJ)": 67.5, "ωB97M-V in C-PCM": 55.4}, "range_over_the_methods_kJ_per_mol": 35.5, "that_range_as_percent_of_ωB97M-V's_barrier": 63, "by_ωB97M-V_it_runs": "from the reactants' complex to saddle 1", "its_parts_by_ωB97M-V_kJ_per_mol": {"energy_in_a_vacuum": -12.8, "the_continuum": 78.1, "zero_point_energy": -7.8, "thermal_enthalpy": 2.6, "minus_T_times_entropy": -4.1}, "the_same_rise_by_the_structures'_B3LYP-D4_kJ_per_mol": 99.8}, "rates": [{"celsius": 25, "barrier_by_ωB97M-V_kJ_per_mol": 56.0, "log10_of_the_rate_per_second_with_1_mol_per_L_of_etchant": {"ωB97M-V": 3.0, "PBE0-D3(BJ)": -3.1, "r²SCAN-D4": -1.2, "LC-ωPBE-D3(BJ)": 1.0, "ωB97M-V in C-PCM": 3.1}}, {"celsius": 80, "barrier_by_ωB97M-V_kJ_per_mol": 55.2, "log10_of_the_rate_per_second_with_1_mol_per_L_of_etchant": {"ωB97M-V": 4.7, "PBE0-D3(BJ)": -0.4, "r²SCAN-D4": 1.2, "LC-ωPBE-D3(BJ)": 3.0, "ωB97M-V in C-PCM": 4.6}}], "net_reaction": {"about": "That bond's reaction with the neutral reagent, between separate molecules in the continuum with no explicit water, each at 1 mol/L but for water, which is pure. The form of [NH2][Mo](=[O])(=[O])[OH] that is used has NH₃(Mo) and O(Mo) in place of the named form's NH₂(Mo) and OH(Mo), since none was found that is clearly lower by ωB97M-V. Against eight measured equilibria, ωB97M-V's net reactions are 28 kJ/mol (109%) too favourable for the four in which HF replaces a borate's OH, and 6 (47%) off on average for the rest.", "smiles": "N + [O]=[Mo](=[O])([OH])[O][Mo](=[O])(=[O])[OH] >> [NH2][Mo](=[O])(=[O])[OH] + [O]=[Mo](=[O])([OH])[OH]", "free_energy_at_25_C_kJ_per_mol": {"ωB97M-V": 1.0, "PBE0-D3(BJ)": 1.1, "r²SCAN-D4": 3.0, "LC-ωPBE-D3(BJ)": 3.3, "CCSD(T)": -4.5, "ωB97M-V in C-PCM": 2.7}, "energy_without_thermal_terms_by_ωB97M-V_kJ_per_mol": 1.0}, "other_saddles_or_held_points": {"about": "These are the structures' own B3LYP-D4 energies, with no thermal terms, above the reactants' complex. None is on the paths above.", "list": [{"between": ["intermediate 1", "an intermediate with the bond whole, and a new group other than water on the metal"], "is_a_saddle": true, "energy_kJ_per_mol": 91.5, "changing_bonds_ang": ["O–H 1.21", "O–H 1.20"]}, {"between": ["the products' complex", "an intermediate with the bond whole, and a new group other than water on the metal"], "is_a_saddle": true, "energy_kJ_per_mol": 100.9, "changing_bonds_ang": ["O–Mo 3.20"]}]}, "starts_in_the_search": 10354, "doubts": ["Some of these results are doubtful; see the notes after them."], "series": ["MO₂(OH)–OMO₂OH, in which what changes is the element M", "MoO₂(OH)–OMoO₂OH with each etchant"], "structures_ang": {"the separate cluster": ["O 0.013 0.832 -2.370", "Mo 0.244 -0.690 -1.662", "O 1.974 -1.318 -1.981", "O -0.847 -1.778 -2.377", "O -0.124 -0.597 0.179", "Mo -0.273 0.577 1.640", "O 0.750 1.913 1.423", "O 0.221 -0.248 3.037", "O -2.016 1.222 1.820", "H 2.702 -0.685 -2.125", "H -2.645 0.774 2.417"], "the reactants' complex": ["O 2.321 -1.496 -0.433", "Mo 1.002 -2.043 0.556", "O 0.801 -0.939 1.907", "O 1.352 -3.624 1.154", "O -0.595 -2.086 -0.463", "Mo -1.607 -0.998 -1.632", "O -0.741 -0.765 -3.117", "O -1.864 0.569 -0.861", "O -3.125 -1.745 -1.961", "N -1.735 0.362 1.977", "O 1.682 0.448 -2.324", "O 0.351 1.989 -0.808", "O 1.377 1.699 1.512", "H -0.546 1.524 -0.793", "H 2.333 1.860 1.491", "H -2.503 -0.185 2.382", "H -0.836 -0.154 2.082", "H -1.674 1.266 2.458", "H -1.906 0.510 0.960", "H 2.006 -0.237 -1.693", "H 0.936 0.009 -2.788", "H 0.765 1.897 0.134", "H 1.271 0.734 1.706", "H 0.937 1.404 -1.444"], "saddle 1": ["O 0.012 3.290 1.035", "Mo -0.179 1.668 1.523", "O 1.022 1.551 3.016", "O -1.634 1.628 2.405", "O -0.839 0.981 -0.208", "Mo -0.491 0.601 -1.958", "O -1.855 0.983 -2.916", "O 0.800 1.591 -2.469", "O 0.124 -1.176 -2.234", "N -2.427 -1.550 -1.098", "O 1.849 -1.412 -0.054", "O 1.899 1.255 0.468", "O -0.053 -0.680 1.732", "H 1.964 1.636 2.796", "H -0.661 -1.723 -1.986", "H -3.007 -0.768 -0.785", "H -3.017 -2.111 -1.718", "H -2.246 -2.119 -0.268", "H 2.526 -2.102 0.010", "H 0.211 -0.940 2.629", "H 1.949 1.713 -0.388", "H 0.618 -1.090 1.131", "H 1.394 -1.527 -0.916", "H 2.040 0.299 0.254"], "intermediate 1": ["O 2.500 -1.933 0.113", "Mo 2.588 -0.551 -0.949", "O 2.057 -1.011 -2.544", "O 4.225 -0.003 -1.036", "O 1.493 0.842 -0.278", "Mo -0.189 1.617 0.060", "O -0.737 2.104 -1.472", "O 0.204 3.059 0.876", "O -0.030 0.580 2.126", "N -2.249 1.757 0.877", "O -0.672 -1.260 -2.753", "O -1.062 -0.417 -0.284", "O 0.182 -2.009 1.518", "H -0.725 -1.142 0.297", "H 0.694 0.947 2.659", "H -2.634 2.700 0.770", "H -2.881 1.105 0.406", "H -2.261 1.531 1.876", "H 1.056 -2.155 1.080", "H 0.312 -1.192 -2.794", "H -0.945 -0.728 -1.233", "H -0.042 -2.816 2.003", "H -0.998 -0.624 -3.409", "H 0.113 -0.402 2.092"], "saddle 2": ["O 0.618 1.963 1.878", "Mo -0.805 2.144 0.898", "O -0.313 2.360 -0.780", "O -1.883 3.593 1.494", "O -1.746 0.708 1.015", "Mo -0.942 -1.429 -1.416", "O -0.695 -2.583 -2.631", "O -2.596 -1.470 -1.007", "O -0.738 0.211 -2.291", "N -0.646 -2.865 0.249", "O 1.240 -0.721 2.080", "O 0.868 -0.880 -0.477", "O 2.155 1.253 -1.270", "H -1.465 4.461 1.630", "H -0.635 1.067 -1.778", "H -0.795 -2.419 1.161", "H -1.324 -3.630 0.174", "H 0.291 -3.279 0.262", "H 2.157 -0.882 2.349", "H 1.106 0.253 2.165", "H 1.376 -0.086 -0.845", "H 2.363 1.260 -2.217", "H 1.382 1.855 -1.170", "H 1.026 -0.885 0.528"], "the products' complex": ["O 0.915 -2.159 1.325", "Mo 1.064 -2.733 -0.316", "O -0.249 -2.058 -1.245", "O 2.731 -2.106 -1.029", "O 0.967 -4.452 -0.354", "Mo -0.474 1.803 0.813", "O -0.422 2.475 2.377", "O -0.631 3.122 -0.254", "O 1.260 1.172 0.561", "N -2.704 1.662 0.931", "O -1.031 0.475 -0.971", "O 2.365 0.536 -1.723", "O -0.901 -0.258 1.684", "H 1.730 0.567 -2.456", "H 1.642 0.937 -0.347", "H -3.086 1.237 0.081", "H -3.024 1.100 1.724", "H -3.125 2.591 1.027", "H -0.799 0.881 -1.821", "H 3.264 -2.695 -1.589", "H -0.726 -0.474 -1.028", "H -0.184 -0.948 1.577", "H -1.140 -0.253 2.624", "H 2.559 -0.421 -1.592"]}, "notes_on_the_results": {"doubts": ["For saddle 2: the surface is so flat that the vibrations don't confirm it as a saddle.", "The structures' own method gives a barrier 44 kJ/mol higher, so ωB97M-V's own saddle may lie elsewhere."]}, "run_times": ["search by a learned potential (OrbMol-v2) plus a model of solvation (24 atoms): 667 s on 32 vCPUs (AMD EPYC).", "convergence of saddles, with the descents to their ends, by B3LYP-D4 in C-PCM water, in PySCF, 6 runs (24 atoms): 972 to 1,326 s each on 8 vCPUs (AMD EPYC, Intel Xeon).", "relaxation of the lowest candidates by B3LYP-D4 in C-PCM water, in PySCF, 8 runs (11 to 24 atoms): 97 to 950 s each on 8 vCPUs (AMD EPYC, Intel Xeon).", "search by a learned potential (OrbMol-v2) plus a model of solvation, 7 runs (8 to 24 atoms): 18 to 1,159 s each on 16 vCPUs (AMD EPYC, Intel Xeon).", "vibrations by B3LYP-D4 in C-PCM water, in PySCF, 8 runs (11 to 24 atoms): 165 to 1,383 s each on 16 vCPUs (AMD EPYC, Intel Xeon).", "def2-TZVPD single points in PySCF, in four functionals in SMD water, and in ωB97M-V also in C-PCM and a vacuum, 12 runs (24 atoms): 758 to 1,143 s each on 8 vCPUs (AMD EPYC, Intel Xeon).", "relaxation of the lowest candidates by B3LYP-D4 in C-PCM water, in PySCF, 4 runs (4 to 13 atoms): 19 to 100 s each on 4 vCPUs (AMD EPYC, Intel Xeon).", "vibrations by B3LYP-D4 in C-PCM water, in PySCF, 4 runs (4 to 13 atoms): 12 to 175 s each on 4 vCPUs (AMD EPYC).", "search by a learned potential (OrbMol-v2) plus a model of solvation, 3 runs (4 to 8 atoms): 14 to 157 s each on 4 vCPUs (AMD EPYC).", "def2-TZVPD single points in PySCF, in four functionals in SMD water, and in ωB97M-V also in C-PCM and a vacuum, 5 runs (4 to 13 atoms): 14 to 608 s each on 4 vCPUs (AMD EPYC, Intel Xeon)."]}